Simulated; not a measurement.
{"formula": "TiTaNb2C4", "space_group": "P2/m", "property": "relaxed structure and formation energy", "method": {"name": "r²SCAN", "program": "dft", "known_error": "On alloys and other crystals with few anions or none in our tests, it missed measured formation enthalpies by 0.05 eV per atom and volumes by 1.5% on average. Its competing phases and elements may have used any of our builds. Put on one zero, their energies agreed within 0.13 meV per atom in nine of ten, but about one magnetic run in fifty ended in another state."}, "notes": ["A learned potential took the relaxation's first steps, and DFT finished it. No distortion of lower symmetry was looked for, except any that an order of spins or orbitals brings, so the crystal may be unstable against one.", "The values with spin–orbit coupling rest on a further run, with no atom moved. All the others leave it out.", "The hull is built from a list of measured and predicted phases of these elements, in the same method. Most of those were relaxed by a learned potential and then loosely by DFT, which in a few left the potential's cell as it was.", "In our tests the cohesive energies of 22 transition metals missed by 0.4 eV per atom on average, and a compound carries its elements' errors in proportion.", "The states at the Fermi level are averaged over about 0.1 eV.", "A label such as Nb1 counts that element's sites, in the structure's order.", "Our list of phases has no other structure of this formula, so none was compared."], "values": {"formation_energy_eV_per_atom": -0.769, "energy_above_hull_meV_per_atom": 6, "cohesive_energy_eV_per_atom": 7.76, "band_gap_eV": 0.0, "states_at_fermi_level_per_eV_per_atom": 0.34, "unenhanced_sommerfeld_coefficient_mJ_per_K2_per_mol_of_atoms": 0.8, "density_g_per_cm3": 8.77, "volume_Å3_per_atom": 10.95, "magnetic_order": "none", "formation_energy_with_spin_orbit_eV_per_atom": -0.767, "band_gap_with_spin_orbit_eV": 0.0, "states_at_fermi_level_with_spin_orbit_per_eV_per_atom": 0.34, "dimensions_of_bonding": 3, "is_polar": false, "nearest_neighbours_Å": {"Ti–C": 2.2, "Ta–C": 2.21, "Nb–C": 2.23}, "neighbours": {"Ti": "6 C at 2.20 Å, 4 Ta at 3.14 Å, 2 Ti at 3.14 Å and 6 Nb at 3.14 Å [TiC₆ octahedron]", "Ta": "6 C at 2.21 Å, 4 Ti at 3.14 Å, 2 Ta at 3.14 Å and 6 Nb at 3.14 Å [TaC₆ octahedron]", "Nb1": "6 C at 2.23 Å, 6 Nb at 3.14 Å, 4 Ti at 3.14 Å and 2 Ta at 3.14 Å [NbC₆ octahedron]", "Nb2": "6 C at 2.24 Å, 6 Nb at 3.14 Å, 4 Ta at 3.14 Å and 2 Ti at 3.14 Å [NbC₆ octahedron]", "C1": "1 Ti at 2.20 Å, 2 Ta at 2.21 Å and 3 Nb (2 at 2.23 and 1 at 2.24 Å)", "C2": "2 Ti at 2.20 Å, 1 Ta at 2.21 Å and 3 Nb (1 at 2.23 and 2 at 2.24 Å)"}, "lowest_mixture_of_other_formulas": [{"formula": "TiTaC2", "space_group": "I4_1/amd", "share_of_atoms": 0.5, "formation_energy_eV_per_atom": -0.906, "structure_is_from": "our own calculations"}, {"formula": "Nb6C5", "space_group": "P3_112", "share_of_atoms": 0.458, "formation_energy_eV_per_atom": -0.702, "structure_is_by_analogy": true}, {"formula": "C", "share_of_atoms": 0.042}], "energy_above_that_mixture_meV_per_atom": 6}, "structure": {"cell": {"a": 5.435, "b": 3.139, "c": 5.445, "beta": 109.38}, "sites": [["Ti", "1a", 0, 0, 0], ["Ta", "1e", 0.5, 0.5, 0], ["Nb", "1f", 0, 0.5, 0.5], ["Nb", "1g", 0.5, 0, 0.5], ["C", "2m", 0.2499, 0, 0.7549], ["C", "2n", 0.2468, 0.5, 0.2445]], "relaxed_in": "r²SCAN", "before_relaxation": {"source": "a calculated one from the Alexandria database", "space_group": "P2/m", "cell": {"a": 5.46, "b": 3.155, "c": 5.474, "beta": 109.75}, "sites": [["Ti", "1a", 0, 0, 0], ["Ta", "1e", 0.5, 0.5, 0], ["Nb", "1f", 0, 0.5, 0.5], ["Nb", "1g", 0.5, 0, 0.5], ["C", "2m", 0.2501, 0, 0.7558], ["C", "2n", 0.2459, 0.5, 0.2431]]}}, "notes_on_the_results": {"notes": ["Through its 6 C, Ti shares edges with 2 Ti, 4 Ta and 6 Nb, and corners with 6 Nb. Through its 6 C, Ta shares edges with 4 Ti, 2 Ta and 6 Nb, and corners with 6 Nb. Through its 6 C, Nb1 shares edges with 4 Ti, 2 Ta and 6 Nb, and corners with 6 Ta. Through its 6 C, Nb2 shares edges with 2 Ti, 4 Ta and 6 Nb, and corners with 6 Ti.", "The formation energy is relative to ω-Ti (lower in r²SCAN than its usual form), bcc Ta, bcc Nb and graphite.", "No lower state came from starting with parallel spins."]}, "run_times": {"relaxation_and_ground_state": ["The learned potential PET-MAD, first guess at the structure, which DFT may not use (8 atoms): 13 s on 4 vCPUs (AMD EPYC).", "r²SCAN single point, 4 runs (8 atoms): from 9 s (120 k-points, spin-polarised) to 16 s (384 k-points, spin-polarised, light settings) on 4 vCPUs (AMD EPYC), summing to 49 s.", "r²SCAN single point (8 atoms, 960 k-points): 9 s on 16 vCPUs (AMD EPYC).", "r²SCAN relaxation, 2 runs (8 atoms): 8 s (420 k-points, 6 steps) and 13 s (960 k-points, 4 steps) on 16 vCPUs (AMD EPYC).", "r²SCAN single point with band energies (8 atoms, 490 k-points, bands at 694 k-points): 11 s on 16 vCPUs (AMD EPYC).", "r²SCAN single point with density of states (8 atoms, 250 k-points, 2,000-point k-mesh for the density of states): 9 s on 16 vCPUs (AMD EPYC).", "r²SCAN+SOC single point with density of states (8 atoms, 250 k-points, 2,000-point k-mesh for the density of states): 25 s on 16 vCPUs (AMD EPYC).", "Together these used 24 vCPU-minutes."]}}